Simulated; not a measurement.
{"formula": "Sc4Ti2Si3C3", "space_group": "C2/c", "property": "relaxed structure and formation energy", "method": {"name": "r²SCAN", "program": "dft", "known_error": "On alloys and other crystals with few anions or none in our tests, it missed measured formation enthalpies by 0.05 eV per atom and volumes by 1.5% on average. Its competing phases and elements may have used any of our builds. Put on one zero, their energies agreed within 0.13 meV per atom in nine of ten, but about one magnetic run in fifty ended in another state."}, "notes": ["A learned potential took the relaxation's first steps, and DFT finished it. No distortion of lower symmetry was looked for, except any that an order of spins or orbitals brings, so the crystal may be unstable against one.", "The hull is built from a list of measured and predicted phases of these elements, in the same method. Most of those were relaxed by a learned potential and then loosely by DFT, which in a few left the potential's cell as it was.", "In our tests the cohesive energies of 22 transition metals missed by 0.4 eV per atom on average, and a compound carries its elements' errors in proportion.", "The states at the Fermi level are averaged over about 0.1 eV.", "A label such as Sc1 counts that element's sites, in the structure's order.", "Our list of phases has no other structure of this formula, so none was compared."], "values": {"formation_energy_eV_per_atom": -0.779, "energy_above_hull_meV_per_atom": 83, "cohesive_energy_eV_per_atom": 5.97, "band_gap_eV": 0.0, "states_at_fermi_level_per_eV_per_atom": 0.52, "unenhanced_sommerfeld_coefficient_mJ_per_K2_per_mol_of_atoms": 1.22, "density_g_per_cm3": 3.63, "volume_Å3_per_atom": 15.09, "magnetic_order": "none", "dimensions_of_bonding": 3, "is_polar": false, "nearest_neighbours_Å": {"Ti–C": 2.09, "Sc–C": 2.29, "Si–Si": 2.49}, "neighbours": {"Sc1 and Sc2": "3 C at 2.29 to 2.32 Å, 3 Si at 2.90 to 2.95 Å, 4 Ti at 3.01 to 3.31 Å and 5 Sc at 3.19 to 3.29 Å", "Ti": "3 C (2 at 2.09 and 1 at 2.11 Å), 3 Si (2 at 2.69 and 1 at 2.70 Å), 1 Ti at 2.85 Å and 8 Sc at 3.01 to 3.31 Å", "Si1 and Si2": "2 Si at 2.49 Å, 2 Ti at 2.69 to 2.70 Å and 4 Sc at 2.90 to 2.95 Å", "C1": "2 Ti at 2.11 Å and 4 Sc at 2.29 Å [CTi₂Sc₄ octahedron, angles 86 to 94°]", "C2": "2 Ti at 2.09 Å and 4 Sc (2 at 2.29 and 2 at 2.32 Å) [CTi₂Sc₄ octahedron, angles 86 to 98°]"}, "lowest_mixture_of_other_formulas": [{"formula": "ScSi", "space_group": "Cmcm", "share_of_atoms": 0.467, "formation_energy_eV_per_atom": -0.87, "structure_is_from": "the Materials Project"}, {"formula": "TiC", "space_group": "Fm-3m", "share_of_atoms": 0.333, "formation_energy_eV_per_atom": -0.98, "structure_is_from": "the Materials Project"}, {"formula": "Sc3C4", "space_group": "P4/mnc", "share_of_atoms": 0.117, "formation_energy_eV_per_atom": -0.554, "structure_is_from": "the Materials Project"}, {"formula": "Sc3SiC", "space_group": "Pm-3m", "share_of_atoms": 0.083, "formation_energy_eV_per_atom": -0.78, "structure_is_by_analogy": true}], "energy_above_that_mixture_meV_per_atom": 83}, "structure": {"cell": {"a": 9.729, "b": 5.613, "c": 13.675, "beta": 104.05}, "sites": [["Sc", "8f", 0.1166, 0.0782, 0.0982], ["Sc", "8f", 0.2139, 0.0864, 0.4018], ["Ti", "8f", 0.0599, 0.4135, 0.9216], ["Si", "4e", 0, 0.8417, 0.25], ["Si", "8f", 0.1278, 0.4568, 0.2493], ["C", "4c", 0.25, 0.25, 0], ["C", "8f", 0.0789, 0.2633, 0.5001]], "relaxed_in": "r²SCAN", "before_relaxation": {"source": "a calculated one from the Open Quantum Materials Database", "space_group": "C2/c", "cell": {"a": 9.714, "b": 5.607, "c": 13.716, "beta": 103.87}, "sites": [["Sc", "8f", 0.1163, 0.0788, 0.098], ["Sc", "8f", 0.2145, 0.086, 0.402], ["Ti", "8f", 0.0595, 0.4139, 0.9212], ["Si", "4e", 0, 0.8442, 0.25], ["Si", "8f", 0.1296, 0.4542, 0.2494], ["C", "4c", 0.25, 0.25, 0], ["C", "8f", 0.0794, 0.2616, 0.5]]}}, "notes_on_the_results": {"notes": ["Through its 3 C, each Sc shares edges with 2 Sc and 1 Ti, and corners with 5 Sc (Sc–C–Sc 88 to 180°) and 4 Ti. Through its 3 C, Ti shares edges with 2 Sc and 1 Ti, and corners with 8 Sc and 1 Ti (Ti–C–Ti 180°). That count leaves out Si.", "The formation energy is relative to hcp Sc (ferromagnetic in r²SCAN, unlike the real metal; the moments lower that metal by about 40 meV per Sc atom), ω-Ti (lower in r²SCAN than its usual form), diamond Si and graphite.", "No lower state came from starting with parallel or opposed spins. The first, coarse run had moments, which died in the relaxation."]}, "run_times": {"relaxation_and_ground_state": ["The learned potential PET-MAD, first guess at the structure, which DFT may not use (24 atoms): 11 s on 4 vCPUs (AMD EPYC).", "r²SCAN single point, 12 runs: from 8 s (24 atoms, 120 k-points, light settings) to 63 s (48 atoms, 60 k-points, spin-polarised, light settings) on 16 vCPUs (Intel Xeon), summing to 5.7 min.", "r²SCAN relaxation (24 atoms, 120 k-points, spin-polarised, 6 steps): 50 s on 16 vCPUs (Intel Xeon).", "r²SCAN single point with band energies (24 atoms, 144 k-points, bands at 164 k-points): 51 s on 16 vCPUs (Intel Xeon).", "Together these used 2.0 vCPU-hours."]}}